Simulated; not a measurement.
{"formula": "PuAm2O6", "space_group": "P-3m1", "property": "magnetic ground state among collinear orders", "method": {"name": "r²SCAN+U (U = 1 eV on Pu)", "program": "dft", "known_error": "Our tests don't give its error for the magnetic order of a compound of Np or Pu, and it can choose the wrong order, or give one to a crystal that really has none."}, "notes": ["The moments are spins alone, and a site's is that within a sphere whose radius is about 0.4 of its atom's shortest bond.", "A label such as O1 counts that element's sites, in the structure's order.", "The values with spin–orbit coupling rest on a further run, with no atom moved and the spins started along c. All the others leave it out. A small change in an actinide's spin doesn't show that the coupling matters little.", "The polarisation is averaged over about 0.1 eV.", "Nearly all the compounds of Am from which the hull is built are copies of like elements' compounds, so a missing competing phase is likelier than usual.", "A partly filled 5f shell has several states in r²SCAN, and a calculation can end in one that is up to 0.1 eV per atom above the lowest, with another gap and another ranking of the magnetic orders. In our tests against measurement, r²SCAN bound trivalent americium too weakly, by about 0.8 eV for each Am atom, and tetravalent by 0.4. So it can make americium divalent where it really isn't.", "The moments on plutonium and americium are the spins alone, without the orbital moment, which opposes the spin and is usually as large or larger. The real moments on plutonium and americium, and their order, may be quite different, or they may vanish."], "caution": "Some of these results are doubtful; see the notes after them.", "structure": {"cell": {"a": 3.804, "c": 9.378}, "sites": [["Pu", "1a", 0, 0, 0], ["Am", "2d", "1/3", "2/3", 0.334], ["O", "2c", 0, 0, 0.2507], ["O", "2d", "1/3", "2/3", 0.0804], ["O", "2d", "1/3", "2/3", 0.5826]], "relaxed_in": "r²SCAN+U (U = 1 eV on Pu)", "starting_structure": "a guess, made by putting other elements into another crystal's structure, with its cell estimated from like compounds, by learned potentials and a fit to DFT's volumes"}, "values": {"magnetic_order": "ferromagnetic", "kind_of_order_is_decided_in_this_method": true, "net_moment_μB_per_formula_unit": 14.0, "magnetisation_T": 1.39, "site_moments_μB": {"Pu": 3.63, "Am": 4.89, "O1": -0.14, "O2": -0.07, "O3": -0.19}, "spin_polarisation_at_fermi_level_percent": 100, "whole_band_gap_of_the_insulating_spin_eV": 3.8, "with_spin_orbit": {"sizes_of_spin_moments_μB": {"Pu": 3.47, "Am": 4.66, "O": 0.1}, "net_spin_moment_μB_per_formula_unit": 13.53}, "without_it_on_the_same_k_points": {"sizes_of_spin_moments_μB": {"Pu": 3.63, "Am": 4.89, "O": {"from": 0.07, "to": 0.19}}, "net_spin_moment_μB_per_formula_unit": 14.0}, "list_of_orders": [{"order": "parallel spins", "energy_meV_per_magnetic_atom": 0}, {"order": "Am opposed to Pu (spins opposed in none of the Am–Am pairs at 3.81 Å and all of the Am–Pu pairs at 3.83 Å)", "energy_meV_per_magnetic_atom": 19.1}, {"order": "spins opposed in 1/6 of the Am–Am pairs at 3.81 Å and half of the Am–Pu pairs at 3.83 Å", "energy_meV_per_magnetic_atom": 37}]}, "ground_state": {"method": "r²SCAN+U", "program": "dft", "energy_above_hull_meV_per_atom": 7}, "notes_on_the_results": {"notes": ["By their coarse meshes of k-points, the list's energies can be several meV off.", "This is the lowest state found from ten collinear starts. The list's distances and energies, per Pu or Am atom, are from rougher runs with fewer k-points, on the structure relaxed from parallel spins. With the two compared states relaxed and with the full k-points, the best other state lies 17.0 meV per Pu or Am atom higher. The list leaves out further states, from +47 up.", "The electrons with a U may settle in several states, and this is the lowest that a search found in this cell.", "It is a half-metal, with its gap in the minority spin. r²SCAN puts the filled 5f levels of americium too high and the empty ones too low, which can close a gap, and then makes its magnetic order and spin polarisation unreliable. Such salts are usually insulators, so the real crystal may well have a gap."]}}